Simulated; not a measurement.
{"formula": "Y6MgPd2", "space_group": "Immm", "property": "plasma frequency and Fermi velocity", "method": {"name": "r²SCAN", "program": "The DFT code and BoltzTraP2 26.3.1", "known_error": "In our tests on 28 metals, its plasma frequencies missed the measured ones by 13% in the median and were mostly too high, most of all in the magnets Fe and FeSn, at 1.7 and 2.6 times the measured."}, "notes": ["BoltzTraP2 interpolated the bands from 1331 irreducible k-points. The sums over the Fermi surface are at 300 K, without spin–orbit coupling. The plasma frequency is Drude's, unscreened. All electrons are taken to have one mean free path λ, which isn't calculated. Correlations that make electrons heavier are left out.", "These are the figures of the magnetic order that is given, and can change much with that order."], "caution": "The crystal's structure or ground state is in some doubt; see the notes after the results.", "structure": {"cell": {"a": 9.504, "b": 9.839, "c": 10.506}, "sites": [["Y", "8l", 0, 0.1974, 0.2349], ["Y", "8m", 0.3019, 0, 0.3243], ["Y", "8n", 0.2917, 0.1827, 0], ["Mg", "2a", 0, 0, 0], ["Mg", "2c", 0.5, 0.5, 0], ["Pd", "4g", 0, 0.3414, 0], ["Pd", "4j", 0.5, 0, 0.1316]], "relaxed_in": "r²SCAN", "starting_structure": "a calculated one from the Alexandria database"}, "values": {"plasma_frequency_eV": 1.59, "rms_fermi_velocity_1e5_m_per_s": 1.68, "resistivity_times_mean_free_path_1e-16_ohm_m2": 36.2, "lowest_plasma_frequency_eV": 1.31, "highest_plasma_frequency_eV": 1.92, "resistivity_times_mean_free_path_along_best_axis_1e-16_ohm_m2": 26.6, "resistivity_times_mean_free_path_along_worst_axis_1e-16_ohm_m2": 48.5, "spin_polarisation_of_current_percent": -6}, "ground_state": {"method": "r²SCAN", "program": "dft", "energy_above_hull_meV_per_atom": 12, "magnetic_order": "ferromagnetic", "kind_of_order_is_decided_in_this_method": false}, "notes_on_the_results": {"notes": ["The plasma frequency is 1.92 eV along a, 1.48 along c and 1.31 along b, with a root mean square of 1.59.", "The resistivity times λ is 26.6 × 10⁻¹⁶ Ω m² along a, 40.5 along c and 48.5 along b, with a harmonic mean of 36.2.", "The mean plasma frequency is 1.09 eV for the majority spin and 1.16 eV for the minority spin, which add in squares. In these sums the two spins have 0.36 and 0.57 states per eV and atom, with root-mean-square velocities of 1.84 and 1.57 × 10⁵ m/s. With one relaxation time, the current's spin polarisation is 6%, in favour of the minority spin.", "The remaining notes are on the crystal's structure and ground state.", "DFT often gives a metal weak moments that the real one lacks, so this one's may not be real."]}, "run_times": {"this_property": ["r²SCAN single point with band energies, 12 runs (18 atoms, 192 k-points, spin-polarised): from 52 s (bands at 38 k-points) to 3.0 min (bands at 444 k-points) on 16 vCPUs (AMD EPYC), summing to 28 min.", "BoltzTraP2, band interpolation and Boltzmann transport, 5 runs (18 atoms): from 4 s (22 bands, 38 irreducible k-points) to 19 s (24 bands, 1,331 irreducible k-points) on 4 vCPUs (AMD EPYC), summing to 38 s.", "Together these used 7.6 vCPU-hours."]}}